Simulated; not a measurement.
{"formula": "La6CoIn2", "space_group": "C2/m", "property": "plasma frequency and Fermi velocity", "method": {"name": "r²SCAN", "program": "The DFT code and BoltzTraP2 26.3.1", "known_error": "In our tests on 28 metals, its plasma frequencies missed the measured ones by 13% in the median and were mostly too high, most of all in the magnets Fe and FeSn, at 1.7 and 2.6 times the measured."}, "notes": ["BoltzTraP2 interpolated the bands from 1550 irreducible k-points. The sums over the Fermi surface are at 300 K, without spin–orbit coupling. The plasma frequency is Drude's, unscreened. All electrons are taken to have one mean free path λ, which isn't calculated. Correlations that make electrons heavier are left out.", "The remaining notes are on the crystal's structure and ground state.", "r²SCAN puts the magnetic metals Cr, Fe and Co too low in energy beside many of their compounds, so one that has been made can seem unstable, most of all where that element is among its competing phases."], "structure": {"cell": {"a": 12.743, "b": 7.432, "c": 7.43, "beta": 125.54}, "sites": [["La", "4i", 0.24, 0, 0.2296], ["La", "8j", 0.0056, 0.2574, 0.2628], ["Co", "2a", 0, 0, 0], ["In", "4i", 0.2499, 0, 0.7489]], "relaxed_in": "r²SCAN", "starting_structure": "a calculated one from the Alexandria database"}, "values": {"plasma_frequency_eV": 2.36, "rms_fermi_velocity_1e5_m_per_s": 2.7, "resistivity_times_mean_free_path_1e-16_ohm_m2": 25.7, "lowest_plasma_frequency_eV": 2.23, "highest_plasma_frequency_eV": 2.54, "resistivity_times_mean_free_path_along_best_axis_1e-16_ohm_m2": 22.9, "resistivity_times_mean_free_path_along_worst_axis_1e-16_ohm_m2": 28.2}, "ground_state": {"method": "r²SCAN", "program": "dft", "energy_above_hull_meV_per_atom": 15, "magnetic_order": "none"}, "notes_on_the_results": {"notes": ["The plasma frequency is 2.54 eV at 16° from the normal to the bc plane, 2.29 along b and 2.23 at 16° from c, with a root mean square of 2.36. On their own k-mesh, these sums have 0.93 states per eV and atom at the Fermi level.", "The resistivity times λ is 22.9 × 10⁻¹⁶ Ω m² at 14° from a, 26.5 along b and 28.2 at 14° from the normal to the ab plane, with a harmonic mean of 25.7."]}, "run_times": {"this_property": ["r²SCAN single point with band energies, 7 runs (9 atoms, 162 k-points): from 16 s (bands at 88 k-points) to 79 s (bands at 1,550 k-points) on 16 vCPUs (AMD EPYC), summing to 4.4 min.", "BoltzTraP2, band interpolation and Boltzmann transport, 4 runs (9 atoms, 7 bands): from 4 s (88 irreducible k-points) to 16 s (1,550 irreducible k-points) on 4 vCPUs (AMD EPYC), summing to 31 s.", "Together these used 73 vCPU-minutes."]}}